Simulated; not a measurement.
{"step": "AlH2(dmap)* → AlH(dmap)* + H*", "abbreviations": {"dmap": "1-dimethylamino-2-propoxide, C5H12NO"}, "face": "θ-CuAl₂(001)", "about": "Part of a network of reactions for the thermal atomic layer deposition of CuAl2 on itself. The slab was cut from the crystal at rev-vdW-DF2's lattice (a = 6.044, c = 4.870 Å), and is 7.1 Å thick, with its lowest 55% of atoms held and Al outermost. In rev-vdW-DF2 it had the lowest surface energy of 29 endings of 9 low-index faces that aren't polar, each in its smallest cell, at chemical potentials midway between those of the film's equilibria with its two neighbouring solids. In rev-vdW-DF2's tests of this slab with Cl, CO and an adatom, a finer k-mesh than the energies' moved an energy of adsorption by up to 0.07 eV (5.8%), a wider cell (where the site was the same) by 0.02 eV (1.8%), and more held layers by 0.10 eV (8.0%), where the percentages are of those energies' mean size. The film is taken to be this form of the crystal, though it may grow in another, or be amorphous.", "method": "Plane-wave PAW DFT in our DFT code. rev-vdW-DF2 made the structures and vibrations, from starts that learned potentials proposed, and r²SCAN+rVV10, optB88-vdW and RPBE are single points on those structures. optB88-vdW is close kin to rev-vdW-DF2, so their agreement shows little, and RPBE has no dispersion, so it binds large fragments too weakly. A star marks what is adsorbed. Each fragment is alone in its cell on a clean face, where a film that grows is crowded and rough. Energies are electronic, with no zero-point energy unless they say so. The slab is Al64Cu24, with its lowest 48 atoms held, in a cell of 1.46 nm² by 25 Å, with a dipole correction. Its k-mesh is 3×3 for structures and 3×3 for energies, which are extrapolated from a Gaussian smearing of 0.2 eV. Each energy had a search for lower electronic states. rev-vdW-DF2's also tested for a magnet, and the other methods have spin only where it found one. Wavenumbers are with the slab held still, so by the reduced mass the stretch of a bond to one of its atoms is too low, by up to about half where that atom is much the lighter. Reactants and products are each at their lowest found, and apart, from runs that aren't among those timed here. Free molecules and solids were relaxed in rev-vdW-DF2 too, in cells and meshes of their own, and each method has one cutoff for them and the slab. Atoms count as bonded within 1.22 times the sum of their covalent radii plus 0.1 Å, and hollows of different stacking aren't told apart.", "search": "The learned potential PET-MAD began 18 scans and 40 guesses with the bonds half made, and refined the lowest, which it also tried at 24 other places. Another learned potential climbed from 32 copies of the lowest tops. DFT tried 3 of the lowest paths, and a lower one may exist. Moves between sites and conformers are taken to be faster than the step. One calculator jumped between all these structures, which is the likely cause of any warning on its trajectory's energy.", "known_errors": ["Against 15 barriers of small molecules on Ru, Rh, Ir and NiAl, derived from measurements (three are those of functionals that match molecular beams, one of them RPBE), the mean absolute error was 0.41 eV (46% of the mean size) in rev-vdW-DF2, 0.50 (55%) in r²SCAN+rVV10, 0.35 (39%) in optB88-vdW and 0.16 (18%) in RPBE. On average rev-vdW-DF2 put the 7 from the gas 0.56 eV (77%) too low, the 5 splittings on the surface 0.29 eV (31%) too low and the 3 recombinations 0.28 eV (22%) too high. In rev-vdW-DF2, 29 differences between them of over 0.2 eV (0.87 on average) were 58% off, and 86% had the right sign. So rev-vdW-DF2 missed our pass mark (0.2 eV and 25%, with differences under 50% off and 85% right in sign). RPBE met it. Trends between faces are barely tested. No measured case had a halogen, a precursor or a large ligand, or was on Mo or a silicide.", "In all 26 whole reactions that were checked against tabulated enthalpies (of metal halides, carbonyls and RuO₄), all four methods put the way from the gaseous precursor to the film too far uphill, by a mean 1.6 to 1.9 eV a molecule (47% to 57% of the mean size). Their spread doesn't show this error, and how it's shared among the steps is unknown.", "A random 162 steps were searched again on PET-MAD alone, about three times as hard and from another seed. In rev-vdW-DF2 its top was over 0.1 eV lower (about 14% of a typical barrier) in 24, and that much higher in 11. Only 10 of the lower ones were converged saddles that lead to the products, and those were at most 0.5 eV lower.", "As a test of the program alone, VASP made r²SCAN+rVV10 single points on the same structures for 1099 steps of smaller fragments without spin. Its barriers differed from our DFT code's by a mean 0.004 eV (0.6% of their mean size), and by at most 0.03."], "outcome": "The top is a saddle that was converged on DFT's forces, with a negative curvature along its mode. DFT relaxations from its two sides gave the structures before and after it. Those could stop at 0.05 eV/Å, so either may be a shelf and no true minimum.", "top_above_the_reactants_eV": {"rev-vdW-DF2": 0.65, "r²SCAN+rVV10": 0.72, "optB88-vdW": 0.67, "RPBE": 0.67, "range": "0.07 eV, 10% of their mean size (0.07 eV without RPBE)"}, "top_above_the_free_molecule_eV": {"rev-vdW-DF2": -1.61, "r²SCAN+rVV10": -1.81, "optB88-vdW": -1.62, "RPBE": -0.49, "range": "1.32 eV, 95% of their mean size (0.20 eV without RPBE)", "signs": "agree"}, "reaction_energy_eV": {"rev-vdW-DF2": 0.32, "r²SCAN+rVV10": 0.4, "optB88-vdW": 0.32, "RPBE": 0.27, "range": "0.13 eV, 40% of their mean size (0.08 eV without RPBE)", "signs": "agree"}, "rates": {"about": "By transition-state theory, at kT/h over the highest in free energy of the top and the two sides, with no tunnelling, diffusion or count of equivalent paths. Where two fragments meet, a constant is per site, and is to be multiplied by both coverages. The adsorbate's atoms vibrate harmonically on a rigid slab, with imaginary modes and those under 50 cm⁻¹ raised to that, which understates the entropy of what is loosely bound.", "°C": [200, 300, 400], "forward": {"rev-vdW-DF2_zero_point_change_to_the_top_eV": -0.08, "rev-vdW-DF2_prefactor_over_the_top_at_300_°C_per_s": "2.0e+13", "log10_rate_constant_per_s": {"rev-vdW-DF2": [7.2, 8.4, 9.2], "r²SCAN+rVV10": [6.5, 7.7, 8.6], "optB88-vdW": [7.0, 8.1, 9.0], "RPBE": [7.0, 8.2, 9.0], "range": [0.7, 0.7, 0.6], "range_without_RPBE": [0.7, 0.7, 0.6]}}, "backward": {"rev-vdW-DF2_zero_point_change_to_the_top_eV": -0.04, "rev-vdW-DF2_prefactor_over_the_top_at_300_°C_per_s": "6.3e+12", "log10_rate_constant_per_s": {"rev-vdW-DF2": [9.8, 10.3, 10.7], "r²SCAN+rVV10": [9.8, 10.3, 10.7], "optB88-vdW": [9.4, 10.1, 10.5], "RPBE": [9.0, 9.7, 10.2], "range": [0.8, 0.6, 0.5], "range_without_RPBE": [0.4, 0.2, 0.2]}}, "from_the_gas": {"about": "Of an ideal gas that is trapped at every collision, and then either leaves or takes this step, on 15 sites a nm².", "collisions_per_site_and_s_at_10_Pa": [7100.0, 6400.0, 5900.0], "log10_chance_per_collision": {"rev-vdW-DF2": [0.0, 0.0, 0.0], "r²SCAN+rVV10": [0.0, 0.0, 0.0], "optB88-vdW": [0.0, 0.0, 0.0], "RPBE": [-0.5, -1.2, -1.7], "range": [0.5, 1.2, 1.7], "range_without_RPBE": [0.0, 0.0, 0.0]}}}, "in_rev-vdW-DF2": {"apart": {"AlH2(dmap)*": "Al to 4 Al and 1 Cu; O to 1 Al; H to 1 Al (×2)", "AlH(dmap)*": "Al to 4 Al and 1 Cu; O to 1 Al; H to 1 Al", "H*": "H to 1 Al"}, "along_the_path": {"before": {"eV_against_the_top_on_the_structures_mesh": -0.65, "parting_Al1–H22_Å": 1.85, "bonded": "Al to 4 Al and 1 Cu; O to 1 Al; H to 1 Al (×2)"}, "top": {"eV_against_the_top_on_the_structures_mesh": 0.0, "parting_Al1–H22_Å": 3.4, "bonded": "Al to 4 Al and 1 Cu; O to 1 Al; H to 1 Al (×2)"}, "after": {"eV_against_the_top_on_the_structures_mesh": -0.31, "parting_Al1–H22_Å": 4.65, "bonded": "Al to 4 Al and 1 Cu; O to 1 Al; H to 1 Al (×2)"}}, "at_the_top": {"bonds_to_the_slab_Å": {"Al1–Cu(s)": [2.53], "Al1–Al(s)": [2.62, 2.76, 2.85, 2.96], "O8–Al(s)": [1.88], "H21–Al(s)": [1.78], "H22–Al(s)": [1.71]}, "own_bonds_Å": {"C2–C6": 1.52, "Al1–O8": 1.89, "C6–O8": 1.44, "C6–C9": 1.53, "Al1–N12": 2.1, "C9–N12": 1.49, "N12–C13": 1.48, "N12–C17": 1.48, "Al1–H21": 1.77}, "bader_charge_e": -1.01, "bader_charges_e": {"Al1": 1.51, "C2": 0.01, "C6": 0.49, "O8": -1.44, "C9": 0.29, "N12": -1.12, "C13": 0.28, "C17": 0.29}, "work_function_eV": {"clean": 4.06, "with_it": 2.81}, "d_band_centre_of_the_bonded_atoms_when_clean_eV": -3.8, "largest_move_of_a_slab_atom_Å": 0.32, "wavenumbers_cm-1": "414i 48 50 71 124 138 150 153 188 233 237 245 261 295 300 348 397 415 467 471 488 511 591 663 815 850 907 922 985 1006 1053 1068 1080 1114 1155 1164 1173 1204 1232 1260 1297 1312 1330 1355 1360 1391 1412 1425 1428 1432 1437 1442 1449 1453 2892 2916 2918 2927 2932 2983 3003 3007 3008 3008 3035 3037", "structure_Å": "Al1 0.00 0.00 1.59; C2 -2.75 -2.46 3.42; H3 -3.11 -2.56 4.46; H4 -3.61 -2.61 2.75; H5 -2.02 -3.26 3.22; C6 -2.13 -1.10 3.20; H7 -2.90 -0.31 3.33; O8 -1.60 -0.97 1.87; C9 -0.94 -0.86 4.13; H10 -1.27 -0.71 5.18; H11 -0.29 -1.75 4.09; N12 -0.14 0.30 3.67; C13 -0.82 1.58 3.97; H14 -0.22 2.41 3.55; H15 -0.93 1.70 5.06; H16 -1.81 1.60 3.49; C17 1.21 0.29 4.29; H18 1.72 -0.64 4.04; H19 1.12 0.39 5.38; H20 1.79 1.13 3.89; H21 0.99 -1.47 1.75; H22 -3.15 1.26 1.44; Cu(s) -0.25 -0.07 -0.93; Al(s) -2.32 -1.12 0.14; Al(s) -1.32 2.10 0.19; Al(s) 0.86 -2.18 0.13; Al(s) 1.94 1.13 0.23; Al(s) -4.13 0.97 0.08"}}, "notes": ["No barrier was sought between the gas and its adsorbed state."], "run_times": ["a search for a fragment's poses with the learned potential PET-MAD (110 atoms): 1,137 s on 16 vCPUs (AMD EPYC).", "a search for a step's saddles with the learned potential PET-MAD (110 atoms): 1,836 s on 16 vCPUs (AMD EPYC).", "rev-vdW-DF2 search for a saddle and its ends in our DFT code, with the learned potential PET-MAD choosing the steps, 2 runs (110 atoms): 714 to 1,163 s each on 16 vCPUs (AMD EPYC).", "rev-vdW-DF2 relaxation of a slab in our DFT code (88 atoms): 45 s on 16 vCPUs (AMD EPYC).", "rev-vdW-DF2 single point on a slab in our DFT code, with a search for lower electronic states, 3 runs (88 to 110 atoms): 29 to 251 s each on 16 vCPUs (AMD EPYC).", "r²SCAN+rVV10 single point on a slab in our DFT code, with a search for lower electronic states, 2 runs (88 to 110 atoms): 112 to 193 s each on 16 vCPUs (AMD EPYC).", "optB88-vdW single point on a slab in our DFT code, with a search for lower electronic states, 2 runs (88 to 110 atoms): 32 to 102 s each on 16 vCPUs (AMD EPYC).", "RPBE single point on a slab in our DFT code, with a search for lower electronic states, 2 runs (88 to 110 atoms): 34 to 55 s each on 16 vCPUs (AMD EPYC).", "searches for saddles and their ends with a learned potential, and not DFT (110 atoms): 29 s on one shared H100.", "rev-vdW-DF2 force constants of an adsorbate by finite differences in our DFT code, 4 runs (110 atoms): 713 to 2,151 s each on 16 vCPUs (AMD EPYC, Intel Xeon)."]}